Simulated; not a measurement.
{"formula": "PbO", "space_group": "Pmn2_1", "property": "second-order optical susceptibility", "method": {"name": "r²SCAN perturbation theory to third order, for the electrons at low frequency with the ions held, on the structure from r²SCAN+rVV10", "program": "The DFT code, with our own scripts for the figures over directions", "known_error": "In our tests on 17 crystals with gaps over 1.5 eV in r²SCAN, a main entry was typically 15% from the one measured with infrared light and at worst 3 times it, in NaNO₂, and small entries were far rougher."}, "notes": ["The response has local fields but no excitons, and keeps r²SCAN's own gap, which is about 2.2 eV on its k-mesh, though a mesh can miss the band edges.", "d is half of χ⁽²⁾, in Voigt's notation with x, y and z along a, b and c. Symmetry, and Kleinman's at low frequency, gives the entries that aren't listed, and all change sign in the inverted crystal.", "A powder's d is Kurtz and Perry's root mean square over orientations, which ignores phase matching. The largest d is a size, without its sign.", "Where a cation has a lone pair, as Pb, Bi and Sn can, r²SCAN can greatly overstate the polar distortion, as it did in PbTiO₃ and Sn₂P₂S₆.", "The tests that give the known error had no compound of Pb.", "The values leave out spin–orbit coupling.", "The remaining notes are on the crystal's structure and ground state.", "The gap in r²SCAN+rVV10 is typically 20 to 30% too narrow, by our tests.", "With spin–orbit coupling a gap in r²SCAN+rVV10 is usually too narrow, so it needn't be nearer the real one than the gap without."], "caution": "The crystal's structure or ground state is in some doubt; see the notes after the results.", "values": {"powder_d_pm_per_V": 6.64, "largest_d_with_pump_and_harmonic_polarised_alike_pm_per_V": 12.0, "light_polarised_for_that_d": "along c", "d_pm_per_V": {"d33": 12.0, "d31": -6.38, "d32": 4.29}, "refractive_indices_for_light_polarised": {"along a": 2.674, "along b": 2.437, "along c": 2.607}, "miller_ratio_pm_per_V": 0.037}, "measured": ["Measured on PbO (litharge, P4/nmm): refractive index 2.665 (at 589 nm, in the basal plane).", "Measured on PbO (tetragonal (litharge)): refractive index 2.535 (single crystal, at 670.8 nm, along c, 298 K).", "Measured on PbO (litharge, tetragonal): refractive index 2.665 (at 671 nm, in the basal plane, lithium light).", "Measured on PbO (litharge, P4/nmm): refractive index 2.535 (at 589 nm, along c).", "Measured on PbO (litharge, P4/nmm): refractive index 2.665 (at 671 nm, in the basal plane, lithium line)."], "structure": {"cell": {"a": 3.489, "b": 6.042, "c": 3.567}, "sites": [["Pb", "2a", 0, 0.2292, 0], ["O", "2a", 0, 0.8657, 0.0882]], "relaxed_in": "r²SCAN+rVV10", "starting_structure": "a calculated one from the Alexandria database"}, "ground_state": {"method": "r²SCAN+rVV10", "program": "dft", "energy_above_hull_meV_per_atom": 35, "magnetic_order": "none"}, "notes_on_the_results": {"notes": ["Miller's ratio is the powder's d over the cube of the mean linear susceptibility. The run bounds its own numerical error at 0.02 pm/V in an entry of d.", "The remaining notes are on the crystal's structure and ground state.", "The crystal lies 35 meV per atom above another structure of this formula, a measured one (COD 9012701) in space group P4/nmm."]}, "run_times": {"this_property": ["r²SCAN DFPT Raman tensors and χ⁽²⁾ with their ground state (4 atoms, 196 k-points, 660-point k-mesh for the density and further k-points of its own for the field's response): 1.8 min on 16 vCPUs (Intel Xeon)."]}}